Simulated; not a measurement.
{"formula": "Pb4FeSb6S14", "space_group": "P2_1/c", "property": "the elastic constants, and the bulk, shear and Young's moduli", "method": {"name": "small strains, starting from the crystal as relaxed in r²SCAN", "program": "our DFT code", "run_in": "r²SCAN", "as_run": ["Our DFT code strained the relaxed crystal, in r²SCAN."], "in_general": "The cell is strained slightly along each independent direction, its atoms are relaxed, and the elastic constants are read from the stresses, in the ground state's own method and magnetic order. The moduli are Hill's means for a dense polycrystal at 0 K. They say how a perfect crystal gives at first, and nothing of when it yields or breaks. Our DFT code, VASP or ABINIT gives the forces and stresses, and our own scripts fit the constants to them. Outside our DFT code they also relax the atoms, and they correct VASP's stress for its cutoff."}, "notes": ["Our DFT code strained the relaxed crystal, in r²SCAN."], "values": {"bulk_modulus_in_GPa": 29, "shear_modulus_in_GPa": 14, "Young's_modulus_in_GPa": 37}, "structure": {"cell": {"a": 4.095, "b": 19.409, "c": 15.75, "beta": 92.14}, "sites": [["Pb", "4e", 0.0403, 0.1387, 0.1792], ["Pb", "4e", 0.0717, 0.2438, 0.4207], ["Fe", "2a", 0, 0, 0], ["Sb", "4e", 0.3544, 0.6611, 0.8751], ["Sb", "4e", 0.3591, 0.5548, 0.1052], ["Sb", "4e", 0.3918, 0.0579, 0.8172], ["S", "4e", 0.0133, 0.6017, 0.5831], ["S", "4e", 0.0303, 0.0083, 0.2844], ["S", "4e", 0.0572, 0.1062, 0.4985], ["S", "4e", 0.1039, 0.2027, 0.7172], ["S", "4e", 0.4107, 0.7304, 0.4538], ["S", "4e", 0.4382, 0.6617, 0.1869], ["S", "4e", 0.4726, 0.5449, 0.4064]], "relaxed_in": "r²SCAN", "starting_structure": "a measured one from the Crystallography Open Database"}, "notes_on_the_results": {"notes": ["Elastic constants in GPa (atoms relaxed under strains of about 1%, x along a and y in the plane of a and b): C₁₁ = 44.1, C₁₂ = 17.8, C₁₃ = 27.1, C₂₂ = 46.0, C₂₃ = 17.8, C₃₃ = 48.4, C₄₄ = 20.0, C₅₅ = 19.5, C₆₆ = 10.3, C₁₅ = 5.3, C₂₅ = 1.2, C₃₅ = 0.0, C₄₆ = −0.5.", "A polycrystal, by Hill's mean: bulk modulus 29.1 GPa, shear modulus 14.2 GPa, Young's modulus 36.6 GPa, Poisson's ratio 0.29."]}, "run_times": {"this_calculation": ["Our DFT code, r²SCAN relaxation in a fixed cell for the elastic constants, 9 runs (50 atoms, 56 k-points, spin-polarised): from 4.2 min (1 step) to 27 min (7 steps) on 16 vCPUs, summing to 2.6 h.", "Our DFT code, r²SCAN single point for the elastic constants (50 atoms, 56 k-points, spin-polarised): 5.8 min on 16 vCPUs (Intel Xeon).", "Together these used 44 vCPU-hours."]}}